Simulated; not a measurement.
{"formula": "NiPd2Cu2", "space_group": "C2/m", "property": "relaxed structure and formation energy", "method": {"name": "r²SCAN", "program": "dft", "known_error": "On magnetic metals in our tests, it missed measured formation enthalpies by 0.08 eV per atom and volumes by 2% on average. Its competing phases and elements may have used any of our builds. Put on one zero, their energies agreed within 0.13 meV per atom in nine of ten, but about one magnetic run in fifty ended in another state."}, "notes": ["A learned potential took the relaxation's first steps, and DFT finished it. No distortion of lower symmetry was looked for, except any that an order of spins or orbitals brings, so the crystal may be unstable against one.", "The hull is built from a list of measured and predicted phases of these elements, in the same method. Most of those were relaxed by a learned potential and then loosely by DFT, which in a few left the potential's cell as it was.", "In our tests the cohesive energies of 22 transition metals missed by 0.4 eV per atom on average, and a compound carries its elements' errors in proportion.", "The states at the Fermi level are averaged over about 0.1 eV.", "The formation energy is relative to ferromagnetic fcc Ni, fcc Pd (ferromagnetic in r²SCAN, unlike the real metal; the moments lower that metal by about 10 meV per Pd atom) and fcc Cu.", "Our list of phases has no other structure of this formula, so none was compared.", "r²SCAN can give a metal moments that are too large, or that the real one lacks, and can choose the wrong order."], "structure": {"cell": {"a": 8.193, "b": 3.719, "c": 5.786, "beta": 133.4}, "sites": [["Ni", "2a", 0, 0, 0], ["Pd", "4i", 0.4055, 0, 0.1986], ["Cu", "4i", 0.1986, 0, 0.5932]], "relaxed_in": "r²SCAN", "before_relaxation": {"source": "a calculated one from the Alexandria database", "space_group": "C2/m", "cell": {"a": 8.272, "b": 3.766, "c": 5.841, "beta": 133.27}, "sites": [["Ni", "2a", 0, 0, 0], ["Pd", "4i", 0.4049, 0, 0.1976], ["Cu", "4i", 0.1984, 0, 0.5929]]}}, "values": {"formation_energy_eV_per_atom": -0.032, "energy_above_hull_meV_per_atom": 67, "cohesive_energy_eV_per_atom": 4.16, "band_gap_eV": 0.0, "states_at_fermi_level_per_eV_per_atom": 0.57, "unenhanced_sommerfeld_coefficient_mJ_per_K2_per_mol_of_atoms": 1.34, "density_g_per_cm3": 10.34, "volume_Å3_per_atom": 12.81, "magnetic_order": "ferromagnetic", "kind_of_order_is_decided_in_this_method": true, "net_moment_μB_per_formula_unit": 1.02, "dimensions_of_bonding": 3, "is_polar": false, "nearest_neighbours_Å": {"Cu–Cu": 2.56, "Ni–Pd": 2.57}, "neighbours": {"Ni": "6 Pd (4 at 2.57 and 2 at 2.67 Å) and 6 Cu (2 at 2.60 and 4 at 2.67 Å) [cuboctahedron]", "Pd": "3 Ni (2 at 2.57 and 1 at 2.67 Å), 6 Cu at 2.57 to 2.65 Å and 3 Pd (1 at 2.67 and 2 at 2.68 Å) [cuboctahedron]", "Cu": "3 Cu (2 at 2.56 and 1 at 2.63 Å), 6 Pd at 2.57 to 2.65 Å and 3 Ni (1 at 2.60 and 2 at 2.67 Å) [cuboctahedron]"}, "shortest_distances_of_other_pairs_Å": {"Ni–Ni": 3.72}, "lowest_mixture_of_other_formulas": [{"formula": "PdCu", "space_group": "Pm-3m", "share_of_atoms": 0.8, "formation_energy_eV_per_atom": -0.124, "structure_is_from": "the Materials Project"}, {"formula": "Ni", "share_of_atoms": 0.2}], "energy_above_that_mixture_meV_per_atom": 67}, "run_times": {"relaxation_and_ground_state": ["The learned potential PET-OMat, first guess at the structure, which DFT may not use (5 atoms): 9 s on 4 vCPUs (AMD EPYC).", "r²SCAN single point, 7 runs (5 atoms): from 8 s (144 k-points, spin-polarised) to 20 s (576 k-points, spin-polarised, light settings) on 4 vCPUs (AMD EPYC), summing to 1.8 min.", "r²SCAN single point, 9 runs (spin-polarised): from 10 s (10 atoms, 288 k-points, light settings) to 44 s (20 atoms, 144 k-points, light settings) on 16 vCPUs (AMD EPYC), summing to 3.0 min.", "r²SCAN relaxation, 2 runs (spin-polarised, 4 steps): 16 s (5 atoms, 640 k-points) and 30 s (10 atoms, 648 k-points) on 16 vCPUs (AMD EPYC).", "r²SCAN single point with band energies, 2 runs (5 atoms, 1,296 k-points, bands at 407 k-points, spin-polarised): 19 to 21 s each on 16 vCPUs (AMD EPYC).", "Together these used 79 vCPU-minutes."]}}